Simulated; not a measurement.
{"formula": "HgNp2Cl6", "space_group": "C2/m", "property": "effective masses", "method": {"name": "r²SCAN+rVV10 without spin–orbit coupling or phonons, as the bare bands' conductivity masses, averaged over each edge's carriers at 300 K", "program": "The DFT code and BoltzTraP2 26.3.1"}, "notes": ["A carrier's mass is the harmonic mean over directions.", "The distance to the next band is the least at one k-point, among the states within 0.1 eV of the edge.", "The moments are held in their order, which a real crystal may have lost at 300 K. Another order, even of nearly the same energy, can halve or double a heavy mass.", "Values are capped at 50 mₑ. A heavier mass is only rough, and the interpolation's noise can make it far too light.", "In reality an actinide's 5f bands are much changed by spin–orbit coupling and by correlation, which are left out, so the figures for any edge that is made of them are only a rough guide.", "The remaining notes are on the crystal's structure and ground state.", "A partly filled 5f shell has several states in r²SCAN, and a calculation can end in one that is up to 0.1 eV per atom above the lowest, with another gap and another ranking of the magnetic orders. An order of the 5f electrons can distort a crystal far more here than it really does: in our tests it strained a cubic one by 3.5%.", "The ground state's moments on neptunium are the spins alone, without the orbital moments that spin–orbit coupling brings. The real moments on neptunium, and their order, may be quite different, or they may vanish.", "r²SCAN puts the filled 5f levels of neptunium too high and the empty ones too low, so the real gap may be much wider than r²SCAN's, as it was by 1.5 to 2 eV in our tests of three dioxides.", "With spin–orbit coupling a gap in r²SCAN+rVV10 is usually too narrow, so it needn't be nearer the real one than the gap without.", "r²SCAN+rVV10 can choose the wrong magnetic order, or give one to a crystal that really has none."], "caution": "Some of these results are doubtful; see the notes after them.", "structure": {"cell": {"a": 8.218, "b": 11.258, "c": 6.436, "beta": 100.46}, "sites": [["Hg", "2a", 0, 0, 0], ["Np", "4h", 0, 0.3114, 0.5], ["Cl", "4i", 0.3944, 0, 0.2419], ["Cl", "8j", 0.2468, 0.3143, 0.2583]], "relaxed_in": "r²SCAN+rVV10", "starting_structure": "a calculated one from the Alexandria database"}, "values": {"electron_mass_mₑ": "over 50", "electron_masses_by_direction_mₑ": {"along c": "over 50", "along b": "over 50", "normal to the bc plane": "over 50"}, "electron_density_of_states_mass_mₑ": 22, "effective_density_of_conduction_states_at_300_K_per_cm3": 2.6e+21, "distance_to_the_next_conduction_band_of_its_spin_eV": 0.07, "hole_mass_mₑ": "over 50", "hole_masses_by_direction_mₑ": {"at 4° from [101]": "over 50", "at 10° from [10−1]": "over 50", "along b": "over 50"}, "hole_density_of_states_mass_mₑ": 28, "effective_density_of_valence_states_at_300_K_per_cm3": 3.7e+21, "distance_to_the_next_valence_band_of_its_spin_eV": 0.0}, "ground_state": {"method": "r²SCAN+rVV10", "program": "dft", "energy_above_hull_meV_per_atom": 210, "magnetic_order": "antiferromagnetic"}, "notes_on_the_results": {"notes": ["Electrons: 260 mₑ along c, 880 along b and 970 normal to the bc plane, with a harmonic mean of 500. Their density-of-states mass, with all bands and valleys, is 21.8 mₑ. At the edge's own wavevector, the next band of its spin lies 0.12 eV higher. Among the states within 0.1 eV of the edge, that vertical distance falls to about 0.07 eV.", "Holes: 53 mₑ at 4° from [101], 84 at 10° from [10−1] and 470 along b, with a harmonic mean of 92. Their density-of-states mass, with all bands and valleys, is 28.0 mₑ. At the edge's own wavevector, the next band of its spin lies 0.05 eV lower. Among the states within 0.1 eV of the edge, that vertical distance falls to zero.", "The gap of these bands, 1.87 eV, is well under HSE06's, 3.48, so their edges may be other states than the real ones, or have other shapes.", "The magnetic cell is twice as large as the crystal's primitive cell. That folds the bands, so the next band can be the same one, brought from another wavevector.", "The remaining notes are on the crystal's structure and ground state.", "The crystal's relaxation began in space group P-31m with 9 atoms in the primitive cell, and didn't keep that symmetry."], "on_the_method": {"known_error": "We have no test on magnets or on bands as narrow as its electrons' and holes', whose masses depend strongly on the functional, and whose real carriers often hop as small polarons."}}, "run_times": {"this_property": ["r²SCAN+rVV10 single point with band energies, 5 runs (18 atoms, 96 k-points, spin-polarised): from 2.9 min (bands at 32 k-points) to 11 min (bands at 320 k-points) on 16 vCPUs (Intel Xeon), summing to 29 min.", "BoltzTraP2, band interpolation and Boltzmann transport (18 atoms, 28 bands, 32 irreducible k-points): 6 s on 4 vCPUs (AMD EPYC).", "Together these used 7.7 vCPU-hours."]}}